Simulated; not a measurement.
{"fragment": "CH3C(CH)OH", "formula": "C3H5O", "face": "CoSi₂(110)", "about": "Part of a network of reactions for the thermal atomic layer deposition of CoSi2 on itself. The slab was cut from the crystal at rev-vdW-DF2's lattice (a = 5.349 Å), and is 7.6 Å thick, with its lowest 60% of atoms held and Co and Si outermost. In rev-vdW-DF2 its surface energy is 16% above that of the lowest face that was tried, (111), at chemical potentials midway between those of the film's equilibria with its two neighbouring solids. In rev-vdW-DF2's tests of this slab with Cl, CO and an adatom, a finer k-mesh than the energies' moved an energy of adsorption by up to 0.03 eV (1.8%), a wider cell (where the site was the same) by 0.02 eV (1.3%), and more held layers by 0.03 eV (1.8%), where the percentages are of those energies' mean size.", "method": "Plane-wave PAW DFT. rev-vdW-DF2 made the structures and vibrations, from starts that learned potentials proposed, and r²SCAN+rVV10, optB88-vdW and RPBE are single points on those structures. optB88-vdW is close kin to rev-vdW-DF2, so their agreement shows little, and RPBE has no dispersion, so it binds large fragments too weakly. A star marks what is adsorbed. Each fragment is alone in its cell on a clean face, where a film that grows is crowded and rough. Energies are electronic, with no zero-point energy unless they say so. The slab is Co30Si60, with its lowest 54 atoms held, in a cell of 1.21 nm² by 25 Å, with a dipole correction. Its k-mesh is 2×2 shifted for structures and 3×3 shifted for energies, which are extrapolated from a Gaussian smearing of 0.2 eV. Each energy had a search for lower electronic states. rev-vdW-DF2's also tested for a magnet, and the other methods have spin only where it found one. Free molecules and solids were relaxed in rev-vdW-DF2 too, in cells and meshes of their own, and each method has one cutoff for them and the slab. Atoms count as bonded within 1.22 times the sum of their covalent radii plus 0.1 Å, and hollows of different stacking aren't told apart. Wavenumbers are with the slab held still, so by the reduced mass the stretch of a bond to one of its atoms is too low, by up to about half where that atom is much the lighter.", "search": "The learned potential PET-MAD relaxed 112 starts, which were made by docking it at random sites. It then tried 64 changes to the lowest. Another learned potential relaxed 144 more starts. DFT relaxed 5 of the proposed structures.", "known_errors": ["Against 9 binding energies of H, O and small molecules on Ru, Rh and Ir, derived from measurements, the mean absolute error was 0.33 eV (29% of the mean size) in rev-vdW-DF2, 0.49 (43%) in r²SCAN+rVV10, 0.33 (29%) in optB88-vdW and 0.29 (25%) in RPBE. In rev-vdW-DF2, all of them were too strong. RPBE's error is mostly that of NH₃ and two alkanes, which it binds too weakly or not at all. In rev-vdW-DF2, 7 differences between them of over 0.2 eV (0.61 on average) were 25% off, and 100% had the right sign. So rev-vdW-DF2 missed our pass mark (0.2 eV and 25%, with differences under 50% off and 85% right in sign). Trends between faces are barely tested. No measured case had a halogen, a precursor or a large ligand, or was on Mo or a compound.", "A random 75 early fragments were searched again, about three times as hard and from another seed. In rev-vdW-DF2 that found a state over 0.1 eV lower (3% of a mean formation energy) in 6 of them, by at most 0.8 eV. The larger ones among them had had about 50 to 65 starts on PET-MAD, where later ones have 112."], "first_starts_that_became_something_else_on_PET-MAD": {"CH3CCH* + OH*": 7}, "formation_energy_eV": {"reaction": "3 CH4(g) + H2O(g) → CH3C(CH)OH* + 4.5 H2(g)", "rev-vdW-DF2": 2.48, "r²SCAN+rVV10": 2.68, "optB88-vdW": 2.46, "RPBE": 3.6, "range": "1.14 eV, 41% of their mean size (0.22 eV without RPBE)", "signs": "agree"}, "in_rev-vdW-DF2": {"bonded": "C to 1 Co and 1 Si", "bonds_to_the_slab_Å": {"C1–Si(s)": [1.87], "C1–Co(s)": [2.15]}, "own_bonds_Å": {"C1–H2": 1.1, "C1–C3": 1.4, "C3–C4": 1.49, "C4–H5": 1.1, "C4–H6": 1.1, "C4–H7": 1.1, "C3–O8": 1.33, "O8–H9": 0.99}, "bader_charge_e": -0.59, "bader_charges_e": {"C1": -0.82, "H2": 0.04, "C3": 0.59, "C4": 0.03, "H5": 0.05, "H6": 0.04, "H7": 0.03, "O8": -1.09, "H9": 0.54}, "work_function_eV": {"clean": 5.09, "with_it": 4.55}, "d_band_centre_of_the_bonded_atoms_when_clean_eV": -1.17, "largest_move_of_a_slab_atom_Å": 0.15, "wavenumbers_cm-1": "43 65 103 128 189 272 319 491 518 635 659 828 885 993 1006 1105 1233 1343 1368 1408 1417 1488 2947 2997 3004 3056 3223", "poses_and_their_eV_above_it_on_the_structures_mesh": [["C to 1 Co and 1 Si", 0.0], ["C to 1 Co and 1 Si", 0.08], ["C to 2 Si", 0.09], ["C to 1 Co and 1 Si; C to 1 Co", 0.19]], "structure_Å": "C1 0.00 0.00 1.46; H2 0.59 0.92 1.52; C3 -0.68 -0.29 2.64; C4 -0.87 0.71 3.74; H5 -1.94 0.75 4.02; H6 -0.32 0.38 4.63; H7 -0.53 1.70 3.43; O8 -1.17 -1.49 2.97; H9 -1.03 -2.13 2.22; Co(s) -1.62 0.38 0.10; Si(s) 0.28 -1.15 0.01"}, "run_times": ["a search for a fragment's poses with the learned potential PET-MAD (99 atoms): 870 s on 16 vCPUs (AMD EPYC).", "relaxations with a learned potential, and not DFT (99 atoms): 29 s on one shared H100.", "rev-vdW-DF2 relaxation of a slab, 6 runs (90 to 99 atoms): 25 to 295 s each on 16 vCPUs (AMD EPYC, Intel Xeon).", "rev-vdW-DF2 single point on a slab, with a search for lower electronic states, 3 runs (90 to 99 atoms): 59 to 470 s each on 16 vCPUs (AMD EPYC, Intel Xeon).", "r²SCAN+rVV10 single point on a slab, with a search for lower electronic states, 2 runs (90 to 99 atoms): 132 to 173 s each on 16 vCPUs (AMD EPYC).", "optB88-vdW single point on a slab, with a search for lower electronic states, 2 runs (90 to 99 atoms): 59 to 154 s each on 16 vCPUs (AMD EPYC, Intel Xeon).", "RPBE single point on a slab, with a search for lower electronic states, 2 runs (90 to 99 atoms): 38 to 44 s each on 16 vCPUs (AMD EPYC).", "rev-vdW-DF2 force constants of an adsorbate by finite differences in the DFT code, 2 runs (99 atoms): 329 to 462 s each on 16 vCPUs (AMD EPYC)."]}